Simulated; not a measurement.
{"formula": "CaNb2F11", "space_group": "Ibam", "property": "band gap", "method": {"name": "HSE06, without phonons or spin–orbit coupling", "program": "dft", "known_error": "In our tests HSE06 and r²SCAN disagreed on which magnets are half-metals, as on Co₂MnSi and Co₂FeSi, and we have no test of one spin's gap against measurement."}, "notes": ["HSE06 exaggerates a metal's splitting of the spins, and can make a half-metal of one that really has no such gap, or no moments.", "The calculation keeps the crystal's symmetry, so it could miss a gap that needs orbitals or charges to order, or atoms to pair.", "Spin–orbit coupling, which is left out, can open a gap in a partly filled 4d or 5d shell.", "An atomic sphere holds only a third to three quarters of a 4d or 5d ion's spin.", "The remaining notes are on the crystal's structure and ground state.", "Without a U, r²SCAN can turn an insulating oxide or halide with moments into a metal.", "r²SCAN can give a metal moments that are too large, or that the real one lacks, and can choose the wrong order."], "caution": "The crystal's structure or ground state is in some doubt; see the notes after the results.", "structure": {"cell": {"a": 7.649, "b": 9.839, "c": 10.565}, "sites": [["Ca", "4a", 0, 0, 0.25], ["Nb", "8j", 0.1352, 0.3191, 0], ["F", "4d", 0.5, 0, 0], ["F", "8j", 0.1323, 0.7163, 0], ["F", "16k", 0.0985, 0.1869, 0.134], ["F", "16k", 0.2402, 0.0756, 0.373]], "relaxed_in": "r²SCAN", "starting_structure": "a calculated one from the Alexandria database"}, "values": {"band_gap_eV": 0.0, "gap_of_one_spin_eV": 7.08, "sizes_of_the_largest_moments_within_atomic_spheres_μB": {"Nb": 0.24}}, "ground_state": {"method": "r²SCAN", "program": "dft", "energy_above_hull_meV_per_atom": 15, "band_gap_eV": 0.0, "magnetic_order": "ferromagnetic", "kind_of_order_is_decided_in_this_method": false}, "notes_on_the_results": {"notes": ["The bands touch, cross or nearly do, so any gap is under 0.05 eV.", "The band edges aren't followed once the gap has closed, so how far the bands overlap or have crossed is unknown.", "It is a half-metal in HSE06: the minority spin has a gap of 7.08 eV, with the Fermi level about 5.9 eV above the gap's lower edge.", "In r²SCAN it is a half-metal too.", "The remaining notes are on the crystal's structure and ground state.", "The magnetic order is undecided, since the lowest states are too close to rank with confidence."]}, "run_times": {"this_property": ["HSE06 single point with band energies (28 atoms, 45 k-points, bands at 8 k-points, spin-polarised): 93 s on 16 vCPUs (AMD EPYC).", "HSE06 single point with band energies (28 atoms, 45 k-points, bands at 8 k-points, spin-polarised): 68 s on 32 vCPUs (AMD EPYC).", "PBEsol+U single point, 2 runs (28 atoms, 2×2×2 k-mesh, spin-polarised): 9 to 13 s each on 4 vCPUs (AMD EPYC).", "PBEsol+U search for the lowest filling of the orbitals (28 atoms, 2×2×2 k-mesh, spin-polarised, light settings): 2.2 min on 4 vCPUs (AMD EPYC).", "Together these used 72 vCPU-minutes."]}}